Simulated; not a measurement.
{"material": "amorphous In₇₈Sn₂₂ oxide", "nominal_atomic_percent": {"In": 29.89, "O": 61.69, "Sn": 8.43}, "how_its_cells_were_made": "The learned potential PET-MAD-S 1.6 cooled 6 melts of about 100 atoms (starting temperature 3500 to 4200 K) at 78 to 240 K/ps, with its pressure corrected to DFT's, to 45% of their starting temperature, and then to 300 K in a few ps. VASP, in r²SCAN+rVV10 without spin, then relaxed each glass's atoms and volume at 0 K. Springs kept the hot anions from pairing. So fast a quench leaves more disorder than a real glass has, and the composition may really crystallise or unmix.", "cell": "Number 2 of 6. One cell's values scatter about the glass's.", "atoms_in_the_cell": {"In": 30, "O": 63, "Sn": 9}, "structure": {"method": "A learned potential's quench, last relaxed in r²SCAN+rVV10 by our DFT code.", "cubic_cell_side_angstrom": 11.13, "positions_angstrom": {"In": [[2.74, 3.1, 9.82], [0.49, 9.23, 1.41], [6.77, 2.88, 3.77], [5.31, 5.5, 5.12], [2.87, 8.41, 3.78], [3.13, 11.0, 0.77], [8.71, 9.03, 7.06], [5.44, 8.71, 5.5], [8.91, 9.67, 3.68], [1.23, 2.14, 1.98], [5.84, 9.83, 10.64], [9.71, 6.52, 2.19], [3.21, 7.72, 0.01], [9.21, 0.3, 1.0], [10.16, 3.13, 10.9], [8.81, 5.67, 9.24], [8.54, 5.78, 5.46], [1.13, 10.18, 6.59], [5.77, 6.87, 8.39], [9.62, 1.32, 5.77], [1.81, 4.32, 4.43], [0.27, 0.25, 9.52], [10.81, 3.88, 7.76], [6.38, 7.51, 2.69], [7.36, 4.78, 0.83], [3.66, 0.91, 4.43], [3.65, 9.41, 8.33], [0.12, 8.27, 9.03], [2.58, 6.14, 7.6], [1.14, 5.37, 0.03]], "O": [[9.76, 1.18, 10.29], [1.21, 3.13, 0.12], [0.99, 2.13, 8.57], [10.77, 4.85, 1.51], [8.39, 8.17, 2.03], [7.01, 4.19, 5.7], [10.1, 2.22, 1.68], [2.03, 6.38, 4.74], [5.28, 0.39, 0.96], [6.19, 1.8, 6.71], [9.11, 2.59, 7.4], [8.77, 2.53, 4.31], [1.66, 9.94, 8.64], [0.56, 1.01, 6.07], [10.44, 9.99, 7.87], [4.25, 10.08, 4.03], [2.54, 9.0, 1.77], [5.61, 1.21, 3.83], [9.14, 7.78, 8.9], [6.3, 2.22, 9.29], [0.42, 2.85, 3.88], [0.08, 7.7, 2.93], [3.87, 1.29, 10.13], [2.88, 6.1, 1.14], [3.24, 0.44, 6.76], [3.76, 9.59, 10.51], [10.72, 4.77, 9.64], [8.88, 10.58, 5.59], [8.31, 4.84, 2.73], [5.11, 4.2, 3.54], [10.36, 5.44, 4.37], [10.4, 10.49, 2.48], [2.3, 5.07, 9.38], [1.17, 9.12, 4.86], [1.12, 7.47, 10.7], [9.45, 5.37, 7.24], [4.33, 3.69, 0.16], [8.27, 3.87, 10.39], [6.78, 8.2, 7.05], [6.58, 7.88, 10.11], [8.77, 6.42, 0.16], [5.75, 5.95, 1.37], [3.03, 2.71, 5.14], [9.5, 7.88, 5.4], [6.97, 6.66, 4.55], [6.9, 5.1, 8.45], [0.85, 7.31, 7.2], [7.82, 10.26, 10.9], [3.82, 7.39, 9.06], [3.69, 2.86, 7.94], [1.11, 0.1, 0.34], [5.57, 9.06, 1.57], [3.61, 8.65, 6.43], [6.7, 2.87, 1.5], [7.84, 0.13, 2.55], [2.72, 0.88, 2.55], [10.31, 9.26, 10.89], [4.59, 7.26, 3.96], [5.43, 10.5, 8.56], [4.52, 5.83, 6.94], [2.51, 3.88, 2.53], [6.82, 9.3, 4.07], [1.37, 4.18, 6.61]], "Sn": [[4.88, 1.23, 8.1], [5.57, 2.14, 0.02], [5.96, 10.66, 2.78], [0.26, 7.27, 5.04], [2.11, 2.21, 6.83], [7.18, 3.29, 7.57], [9.93, 3.67, 3.11], [8.46, 8.37, 10.86], [4.15, 4.75, 1.86]]}}, "density": {"method": "The volume that VASP's r²SCAN+rVV10 gave after the learned potential's quench.", "known_error": "It was 4% from the measured density (root mean square) in 45 oxide glasses and dense films.", "g_per_cm3": 6.65}, "thermal_conductivity": {"method": "Calculated by the harmonic theory of Allen and Feldman, in r²SCAN+rVV10 without spin, by our plane-wave PAW DFT code. That relaxed the cell's atoms again at its volume, to 0.003 eV/Å, and found its force constants by perturbation theory, at 500 eV and Γ. They were interpolated to 4×4×4 wavevectors, with the long-ranged forces of the Born charges. A mode's diffusivity sums its couplings to the others by the heat flux, and we gave that sum's delta function a Gaussian's standard deviation of 0.98 meV, which is four spacings of the lower half of the modes. The modes have Bose–Einstein statistics, and the structure is frozen at every temperature. Anharmonicity, the long free paths of sound waves, any electrons' heat and a film's interfaces are left out.", "known_error": "It usually reads low, and it failed its check on films. For about 55 bulk oxide glasses at room temperature, it gave a median 0.8 of the measured value, and 0.65 to 1.1 for eight in ten. About a quarter of those were measured as diffusivities, which we multiplied by our own heat capacities. For 19 oxide and nitride films the median was 0.8 too, but that range was 0.5 to 1.6, and it predicted the changes between one laboratory's films no better than assuming none. In–Zn and In–Ga–Zn oxides read 0.45 to 0.75, and no oxide of Hf or Zr could be checked. Other temperatures are nearly unchecked, and the cold values can be much lower still, as Si₃N₄'s was at 100 K.", "cautions": ["Some of these results are doubtful; see the notes after them."], "at_300_k_w_per_m_k": 0.692, "along_x_y_and_z_at_300_k_w_per_m_k": [0.719, 0.706, 0.65], "by_temperature_w_per_m_k": {"100 K": 0.403, "150 K": 0.518, "200 K": 0.598, "250 K": 0.653, "300 K": 0.692, "400 K": 0.738, "500 K": 0.763, "600 K": 0.778}, "notes_on_the_results": {"cautions": ["In this cell, some interpolated modes away from Γ are imaginary, and are left out."]}}, "dielectric_response": {"method": "Perturbation theory in r²SCAN+rVV10 by our DFT code, on a shifted 2×2×2 mesh, with the ions' part from the harmonic modes at Γ. One soft mode can dominate that part in a cell.", "known_error": "These weren't themselves checked against measurements. In 356 oxide cells both constants were a median 2% above those of a method in VASP, whose static constant erred by about 25% against measured oxides. That one was 1.6 to 1.8 times too high for five of nine films with much La or Zr, and only 0.4 to 0.6 of the four highest measured constants, those of Nb₂O₅, SrTa₂O₆, LaLuO₃ and a bismuth borate.", "electronic_dielectric_constant": 4.45, "static_dielectric_constant": 16.1, "mean_born_charges_e": {"In": 3.26, "O": -2.11, "Sn": 3.94}}, "notes_on_the_results": {"remarks": ["2 of the 6 melts showed Bragg peaks at first, and ended amorphous only when cooled again, faster."]}, "run_times": ["r²SCAN+rVV10 relaxation, perturbation theory with a field and Allen–Feldman sums in our DFT code (102 atoms): 784 s on 16 vCPUs (AMD EPYC)."]}